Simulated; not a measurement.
{"formula": "Y4ZnC2S", "space_group": "P-6m2", "property": "altermagnetism and spin splitting", "method": {"name": "r²SCAN", "program": "dft", "known_error": "Its classing of a given order agreed with a second analysis for all 137 antiferromagnets in our tests, so it is as sure as the calculated order and structure."}, "notes": ["These values belong to the calculated collinear order, which may well not be the real one, and another order would have others.", "The remaining notes are on the crystal's structure and ground state.", "r²SCAN can give a metal moments that are too large, or that the real one lacks, and can choose the wrong order."], "caution": "The crystal's structure or ground state is in some doubt; see the notes after the results.", "structure": {"cell": {"a": 3.674, "c": 13.855}, "sites": [["Y", "2g", 0, 0, 0.3637], ["Y", "2h", "1/3", "2/3", 0.1699], ["Zn", "1a", 0, 0, 0], ["C", "2i", "2/3", "1/3", 0.2662], ["S", "1d", "1/3", "2/3", 0.5]], "relaxed_in": "r²SCAN", "starting_structure": "a calculated one from the Open Quantum Materials Database"}, "values": {"is_altermagnet": false, "largest_spin_moment_within_a_sphere_μB": 0.21}, "ground_state": {"method": "r²SCAN", "program": "dft", "energy_above_hull_meV_per_atom": 79, "magnetic_order": "antiferromagnetic", "kind_of_order_is_decided_in_this_method": false}, "notes_on_the_results": {"notes": ["In the calculated order, spins are parallel out to 13.25 Å, and opposed in all of the Zn–Zn pairs at 13.85 Å and in all at 14.33 Å. The real crystal's pattern can be another.", "It isn't an altermagnet, since a translation takes one spin's atoms to the other's, which makes the two spins' bands the same at every k-point. None of the orders that were searched is one.", "The remaining notes are on the crystal's structure and ground state.", "The magnetic order is undecided, since the lowest states are too close to rank with confidence."]}}